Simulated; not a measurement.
{"formula": "Sc2WRh5B2", "space_group": "P4/mbm", "property": "relaxed structure and formation energy", "method": {"name": "r²SCAN", "program": "dft", "known_error": "On alloys and other crystals with few anions or none in our tests, it missed measured formation enthalpies by 0.05 eV per atom and volumes by 1.5% on average. Its competing phases and elements may have used any of our builds. Put on one zero, their energies agreed within 0.13 meV per atom in nine of ten, but about one magnetic run in fifty ended in another state."}, "notes": ["A learned potential took the relaxation's first steps, and DFT finished it. No distortion of lower symmetry was looked for, except any that an order of spins or orbitals brings, so the crystal may be unstable against one.", "The values with spin–orbit coupling rest on a further run, with no atom moved. All the others leave it out.", "The hull is built from a list of measured and predicted phases of these elements, in the same method. Most of those were relaxed by a learned potential and then loosely by DFT, which in a few left the potential's cell as it was.", "In our tests the cohesive energies of 22 transition metals missed by 0.4 eV per atom on average, and a compound carries its elements' errors in proportion.", "The states at the Fermi level are averaged over about 0.1 eV.", "A label such as Rh1 counts that element's sites, in the structure's order.", "Our list of phases has no other structure of this formula, so none was compared."], "values": {"formation_energy_eV_per_atom": -0.674, "energy_above_hull_meV_per_atom": 84, "cohesive_energy_eV_per_atom": 6.24, "band_gap_eV": 0.0, "states_at_fermi_level_per_eV_per_atom": 0.58, "unenhanced_sommerfeld_coefficient_mJ_per_K2_per_mol_of_atoms": 1.37, "density_g_per_cm3": 9.93, "volume_Å3_per_atom": 13.55, "magnetic_order": "none", "formation_energy_with_spin_orbit_eV_per_atom": -0.672, "band_gap_with_spin_orbit_eV": 0.0, "states_at_fermi_level_with_spin_orbit_per_eV_per_atom": 0.6, "dimensions_of_bonding": 3, "is_polar": false, "nearest_neighbours_Å": {"Rh–B": 2.18, "W–Rh": 2.67, "Sc–B": 2.71}, "neighbours": {"Sc": "3 B (1 at 2.71 and 2 at 2.83 Å), 10 Rh (2 at 2.80, 4 at 2.86 and 4 at 2.95 Å), 2 Sc at 3.07 Å and 2 W at 3.46 Å", "W": "8 Rh at 2.67 Å, 2 W at 3.07 Å and 4 Sc at 3.46 Å", "Rh1": "4 B at 2.22 Å, 6 Rh (4 at 2.70 and 2 at 3.07 Å) and 4 Sc at 2.80 Å", "Rh2": "2 B at 2.18 Å (89° apart), 2 W at 2.67 Å, 6 Rh at 2.70 to 3.10 Å and 4 Sc (2 at 2.86 and 2 at 2.95 Å)", "B": "6 Rh (4 at 2.18 and 2 at 2.22 Å) and 3 Sc (1 at 2.71 and 2 at 2.83 Å)"}, "lowest_mixture_of_other_formulas": [{"formula": "ScRh3B", "space_group": "Pm-3m", "share_of_atoms": 0.375, "formation_energy_eV_per_atom": -0.801, "structure_is_from": "the Materials Project"}, {"formula": "Sc3Rh5B2", "space_group": "P4/mbm", "share_of_atoms": 0.25, "formation_energy_eV_per_atom": -0.943, "structure_is_from": "the Materials Project"}, {"formula": "Sc2Rh6B", "space_group": "Fm-3m", "share_of_atoms": 0.225, "formation_energy_eV_per_atom": -0.808, "structure_is_from": "OQMD"}, {"formula": "W2B", "space_group": "I4/mcm", "share_of_atoms": 0.15, "formation_energy_eV_per_atom": -0.266, "structure_is_from": "the Materials Project"}], "energy_above_that_mixture_meV_per_atom": 84}, "structure": {"cell": {"a": 9.393, "c": 3.071}, "sites": [["Sc", "4g", 0.1761, 0.6761, 0], ["W", "2a", 0, 0, 0], ["Rh", "2c", 0, 0.5, 0.5], ["Rh", "8j", 0.0715, 0.2219, 0.5], ["B", "4g", 0.3797, 0.8797, 0]], "relaxed_in": "r²SCAN", "before_relaxation": {"source": "a guess, made by putting other elements into a known structure and scaling its cell", "space_group": "P4/mbm", "cell": {"a": 9.555, "c": 3.129}, "sites": [["Sc", "4g", 0.1753, 0.6753, 0], ["W", "2a", 0, 0, 0], ["Rh", "2c", 0, 0.5, 0.5], ["Rh", "8j", 0.0707, 0.2196, 0.5], ["B", "4g", 0.378, 0.878, 0]]}}, "notes_on_the_results": {"notes": ["The formation energy is relative to hcp Sc (ferromagnetic in r²SCAN, unlike the real metal; the moments lower that metal by about 40 meV per Sc atom), bcc W, fcc Rh and α-rhombohedral B.", "No lower state came from starting with parallel or opposed spins. The first, coarse run had moments, which died in the relaxation."]}, "run_times": {"relaxation_and_ground_state": ["The learned potential PET-MAD, first guess at the structure, which DFT may not use (20 atoms): 18 s on 4 vCPUs (Intel Xeon).", "r²SCAN single point, 6 runs (20 atoms): from 18 s (144 k-points, light settings) to 45 s (112 k-points, spin-polarised, light settings) on 4 vCPUs (Intel Xeon), summing to 3.0 min.", "r²SCAN single point, 5 runs: from 7 s (20 atoms, 324 k-points) to 41 s (40 atoms, 56 k-points, spin-polarised, light settings) on 16 vCPUs, summing to 97 s.", "r²SCAN relaxation, 3 runs (20 atoms): from 23 s (324 k-points, 6 steps) to 29 s (144 k-points, spin-polarised, 9 steps) on 16 vCPUs (AMD EPYC), summing to 77 s.", "r²SCAN single point with band energies (20 atoms, 162 k-points, bands at 114 k-points): 10 s on 16 vCPUs (AMD EPYC).", "r²SCAN single point with density of states (20 atoms, 90 k-points, 720-point k-mesh for the density of states): 10 s on 16 vCPUs (AMD EPYC).", "r²SCAN+SOC single point with density of states (20 atoms, 90 k-points, 720-point k-mesh for the density of states): 56 s on 16 vCPUs (Intel Xeon).", "Together these used 80 vCPU-minutes."]}}